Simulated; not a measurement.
{"formula": "PbYbBr4", "space_group": "P2/m", "property": "spin–orbit splittings at the band edges", "method": {"name": "r²SCAN with spin–orbit coupling", "program": "dft", "known_error": "In our tests on 11 semiconductors with no atom heavier than tellurium, r²SCAN's split-off energies were typically 5% under the measured ones (in Carrier and Wei, arXiv:cond-mat/0403409), while its gaps are usually too narrow, and its spin splittings have had only one test against measurement (Sakano et al., arXiv:1205.3005)."}, "notes": ["The bands, and so the gap, were made self-consistent with spin–orbit coupling, with no atom moved.", "The crystal has an inversion, which with time reversal keeps every level twofold, so no band's spins are split.", "The ground state's gap with the coupling is from another run, whose band edges were sought in another way.", "Coordinates of k are in the reciprocal axes of the conventional cell.", "The remaining notes are on the crystal's structure and ground state.", "r²SCAN binds trivalent Yb too weakly, by about 0.6 eV for each Yb atom beyond its usual error, and divalent YbCl₂ by 0.4, in our tests against measurement.", "r²SCAN puts ytterbium's filled 4f states too high, so the real gap may be much wider than r²SCAN's.", "With spin–orbit coupling a gap in r²SCAN+rVV10 is usually too narrow, so it needn't be nearer the real one than the gap without."], "structure": {"cell": {"a": 6.272, "b": 4.252, "c": 7.491, "beta": 90.73}, "sites": [["Pb", "1a", 0, 0, 0], ["Yb", "1f", 0, 0.5, 0.5], ["Br", "2m", 0.253, 0, 0.3484], ["Br", "2n", 0.2649, 0.5, 0.8175]], "relaxed_in": "r²SCAN+rVV10", "starting_structure": "a calculated one from the Open Quantum Materials Database"}, "values": {"r²SCAN_gap_without_the_coupling_eV": 0.41, "r²SCAN_gap_with_the_coupling_eV": 0.06, "valence_top_at": "zone-boundary point k = (0, 0, 0.5)", "conduction_bottom_at": "near k = (0.33, 0, 0.08)", "valence_spin_splitting_meV": 0, "valence_spin_splitting_coefficient_α_eV_Å": 0, "conduction_spin_splitting_meV": 0, "conduction_spin_splitting_coefficient_α_eV_Å": 0}, "ground_state": {"method": "r²SCAN+rVV10", "program": "dft", "energy_above_hull_meV_per_atom": 41, "magnetic_order": "none"}, "notes_on_the_results": {"notes": ["Without the coupling, neither edge is a threefold level that lies clear of the other bands, so no split-off energy is given.", "The remaining notes are on the crystal's structure and ground state.", "Spin–orbit coupling takes the ground state's density of states at the Fermi level from 0.00 to 2.36 per eV per atom."]}, "run_times": {"this_property": ["r²SCAN single point, 2 runs (6 atoms): 7 s (48 k-points) and 15 s (180 k-points) on 4 vCPUs (Intel Xeon).", "r²SCAN single point with band energies (6 atoms, 120 k-points, bands at 192 k-points): 9 s on 16 vCPUs (Intel Xeon).", "r²SCAN single point with band energies (6 atoms, 120 k-points, bands at 21 k-points): 11 s on 4 vCPUs (Intel Xeon).", "r²SCAN+SOC single point with band energies (6 atoms, 80 k-points, with a search for the band edges over many further k-points): 5 s on 16 vCPUs (AMD EPYC).", "Together these used 5.9 vCPU-minutes."]}}